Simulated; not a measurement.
{"material": "amorphous Si₅₂N₃₄H₁₄ at 2.393 g/cm³", "nominal_atomic_percent": {"H": 14.0, "N": 34.0, "Si": 52.0}, "how_its_cells_were_made": "Learned potentials (NEPs) cooled 6 melts of about 110 atoms (starting temperature 3300 to 4000 K) at 7.2 to 32 K/ps, at the stated density. Of several coolings of each, the amorphous one of lowest energy was annealed by the learned potential PET-MAD. The amorphous ones were 5 from NEP89 and 1 from the NEP fitted to PBEsol. VASP, in r²SCAN+rVV10 without spin, then relaxed each glass's atoms at 0 K. Springs hindered gas molecules from forming while it was hot. The density is an input. So fast a quench leaves far more dangling bonds than a real film has, and the composition may really crystallise or unmix.", "cell": "Number 4 of 6. One cell's values scatter about the glass's.", "atoms_in_the_cell": {"H": 15, "N": 37, "Si": 57}, "structure": {"method": "A learned potential's quench, last relaxed in r²SCAN+rVV10 by our DFT code.", "cubic_cell_side_angstrom": 11.399, "positions_angstrom": {"H": [[3.05, 2.13, 6.95], [4.33, 7.9, 1.4], [2.79, 4.12, 7.57], [0.6, 9.07, 3.72], [8.24, 8.52, 10.67], [0.37, 1.56, 6.61], [8.33, 9.57, 3.87], [9.66, 9.39, 1.06], [1.76, 10.56, 10.4], [4.4, 9.29, 10.18], [0.01, 10.19, 7.79], [6.67, 5.99, 1.86], [10.18, 11.08, 3.92], [9.47, 10.61, 5.67], [3.88, 3.42, 3.87]], "N": [[4.45, 1.09, 2.96], [8.54, 3.01, 9.16], [2.96, 0.16, 5.14], [6.38, 9.18, 7.5], [10.3, 4.62, 2.02], [1.91, 9.19, 6.06], [0.11, 2.28, 2.23], [10.01, 0.12, 3.01], [1.57, 8.33, 8.74], [5.89, 8.97, 3.31], [10.11, 0.68, 9.32], [4.53, 9.2, 5.62], [5.76, 2.24, 9.39], [5.98, 1.58, 0.62], [8.9, 9.87, 8.1], [8.36, 1.68, 4.62], [6.42, 10.94, 9.6], [0.83, 8.85, 1.15], [5.8, 2.52, 5.27], [11.11, 0.13, 0.49], [5.04, 10.39, 1.05], [7.12, 0.11, 2.64], [1.4, 1.74, 10.21], [7.43, 8.43, 10.05], [3.96, 0.51, 10.39], [2.32, 11.22, 8.04], [1.51, 11.29, 2.66], [4.91, 0.25, 7.3], [8.61, 2.29, 1.8], [6.57, 11.03, 5.26], [3.14, 9.33, 3.23], [7.16, 3.97, 11.3], [10.8, 9.37, 10.13], [7.48, 1.2, 7.41], [3.74, 3.25, 11.19], [10.44, 2.82, 11.15], [6.1, 3.49, 2.53]], "Si": [[1.62, 9.7, 7.66], [9.4, 6.56, 4.15], [2.37, 0.34, 9.77], [3.29, 0.68, 6.8], [4.59, 6.23, 9.56], [0.03, 0.59, 2.14], [1.21, 4.28, 4.9], [6.09, 0.84, 8.45], [7.24, 8.1, 6.37], [5.86, 4.26, 5.74], [7.04, 1.27, 5.67], [10.69, 7.56, 5.91], [7.3, 9.66, 8.84], [8.54, 1.04, 3.0], [10.25, 6.51, 7.96], [1.98, 4.69, 8.69], [5.95, 4.94, 8.09], [7.0, 10.22, 3.78], [9.74, 6.22, 1.61], [10.93, 9.81, 0.4], [6.9, 6.81, 9.84], [6.95, 3.46, 9.59], [8.26, 5.4, 11.19], [10.69, 2.57, 6.77], [11.16, 4.39, 8.16], [9.32, 3.09, 5.01], [9.22, 9.34, 6.41], [1.83, 5.02, 1.12], [5.08, 2.58, 3.65], [5.51, 8.0, 4.75], [5.56, 10.28, 6.46], [7.94, 6.25, 7.55], [10.17, 3.03, 1.43], [1.54, 3.05, 2.96], [3.1, 9.82, 4.95], [4.58, 9.13, 2.19], [9.04, 1.71, 8.15], [9.78, 3.93, 9.99], [5.5, 5.12, 2.21], [2.59, 6.93, 8.18], [1.7, 7.39, 5.88], [2.04, 3.38, 10.66], [7.04, 2.83, 1.21], [4.79, 1.97, 10.81], [4.57, 5.85, 4.3], [2.73, 0.92, 3.48], [4.04, 4.96, 0.25], [1.5, 9.53, 2.63], [0.13, 7.82, 9.67], [5.02, 10.53, 10.67], [5.62, 0.43, 1.83], [0.48, 7.11, 0.63], [11.13, 1.33, 10.62], [10.61, 4.62, 3.78], [10.23, 10.44, 8.94], [8.08, 5.05, 5.49], [2.25, 6.18, 3.96]]}}, "density": {"method": "It's an input.", "g_per_cm3": 2.39}, "pressure": {"method": "The static pressure at that density, in r²SCAN+rVV10 by our DFT code.", "known_error": "It was within 1.5 GPa of VASP's in 19 films. It depends on the quench, and isn't a prediction of a deposited film's stress.", "gpa": -2.8}, "thermal_conductivity": {"method": "Calculated by the harmonic theory of Allen and Feldman, in r²SCAN+rVV10 without spin, by our plane-wave PAW DFT code. That relaxed the cell's atoms again at its volume, to 0.003 eV/Å, and found its force constants by perturbation theory, at 500 eV and the k-point (¼, ¼, ¼). They were interpolated to 4×4×4 wavevectors. The long-ranged forces of the Born charges are left out in this cell, and the levels there are smeared by 0.05 eV. A mode's diffusivity sums its couplings to the others by the heat flux, and we gave that sum's delta function a Gaussian's standard deviation of 1.4 meV, which is four spacings of the lower half of the modes. The modes have Bose–Einstein statistics, and the structure is frozen at every temperature. Anharmonicity, the long free paths of sound waves, any electrons' heat and a film's interfaces are left out.", "known_error": "It failed its check, and can read far too low. For 17 films of silicon nitride, silicon and carbon at room temperature, it gave a median 0.7 of the measured value, and 0.4 to 1.0 for eight in ten. It told them apart no better than one constant does. Hydrogenated silicon came out at a third of the measured value, and a bulk diamond-like carbon at under a tenth. Three carbon films read 0.8 to 1.5 at room temperature, and 0.4 to 0.9 at 100 K.", "cautions": ["Some of these results are doubtful; see the notes after them."], "at_300_k_w_per_m_k": 0.809, "along_x_y_and_z_at_300_k_w_per_m_k": [0.798, 0.736, 0.892], "by_temperature_w_per_m_k": {"100 K": 0.389, "150 K": 0.563, "200 K": 0.678, "250 K": 0.755, "300 K": 0.809, "400 K": 0.875, "500 K": 0.913, "600 K": 0.936}, "notes_on_the_results": {"cautions": ["In this cell, halving or doubling the Gaussian changes the value at 100 K by 15%.", "Its response to a field was very uneven, or off by over 10% by the program's estimate, so it was run again without the field."]}}, "run_times": ["r²SCAN+rVV10 relaxation, perturbation theory with a field and Allen–Feldman sums in our DFT code (109 atoms): 818 s on 16 vCPUs (AMD EPYC).", "r²SCAN+rVV10 relaxation, perturbation theory and Allen–Feldman sums in our DFT code (109 atoms): 731 s on 16 vCPUs (AMD EPYC)."]}